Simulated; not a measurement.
{"formula": "LaAlO3", "space_group": "R-3c", "property": "orbital make-up of the electronic states", "method": {"name": "r²SCAN, with Löwdin's projections of the states", "program": "our DFT code", "known_error": "In our tests on 61 crystals, our DFT code and VASP agreed within 0.05 eV on a centre and 1 point on a share nine times in ten, but another choice of orbitals often changes a share by 10 to 60% of itself, and typically moves a centre by 0.1 eV, or by 0.3 for an early metal's d and 0.7 for a metal's p."}, "notes": ["Our DFT code projects the states on free atoms' orbitals, made orthogonal by Löwdin's method, and our own script averages over energy, so counts and shares are approximate.", "A shell's centre is the mean energy of the middle 80% of its filled states, over all its element's atoms, and its marks are the means around their 10% and 90% points. Its count includes its share of the bonds, so a formally empty shell has one too.", "What a shell has below the lowest energy that is counted, as in the 2s bands of N, O and F, is left out, so its count can be short.", "Energies are from the valence-band top, and states are counted down to −12 eV. A shell may have gaps between its marks, so its centre is a mean and needn't be a level. Weight in a distant band can pull a mark far out, and the centre too.", "The shares of the highest filled and the lowest empty state are means over any states that are degenerate with them. Those within 0.3 eV can differ, since a flatter band nearby can outweigh that state.", "The rest of the states lies in shells that aren't named, such as most elements' outer s, or in no orbital, as between the atoms. Most metals' empty p shells aren't projected on, so their neighbours' counts and shares take in part of that weight.", "The d shell of La is wide enough to take in part of the neighbours' states, so its weight in the filled states can be too high.", "The f shell of La is empty in the free atom, so its count is mixed in from other states, and its weight in the filled states depends much on the projection.", "r²SCAN puts the empty f levels of La too low, so their share of the lowest empty states can be too high.", "The remaining notes are on the crystal's structure and ground state.", "The gap in r²SCAN is typically 20 to 30% too narrow, by our tests."], "values": {"filled_shells": {"La 5d": {"electrons_per_atom": 1.1, "centre_eV": -2.56, "lower_mark_eV": -4.6, "upper_mark_eV": -0.9}, "La 4f": {"electrons_per_atom": 0.2, "centre_eV": -1.6, "lower_mark_eV": -4.0, "upper_mark_eV": -0.4}, "Al 3p": {"electrons_per_atom": 0.6, "centre_eV": -3.87, "lower_mark_eV": -5.5, "upper_mark_eV": -1.9}, "O 2p": {"electrons_per_atom": 5.0, "centre_eV": -2.14, "lower_mark_eV": -4.7, "upper_mark_eV": -0.4}}, "shares_within_0.3_eV_of_the_valence_band_top_percent": {"O 2p": 94, "La 5d": 2, "La 4f": 1, "the rest": 2}, "shares_within_0.3_eV_of_the_conduction_band_bottom_percent": {"La 5d": 74, "La 4f": 17, "O 2p": 3, "the rest": 6}, "shares_of_the_highest_filled_state_percent": {"O 2p": 94, "La 5d": 5, "the rest": 1}, "shares_of_the_lowest_empty_state_percent": {"La 5d": 83, "La 4f": 7, "O 2p": 3, "the rest": 7}}, "structure": {"cell": {"a": 5.368, "c": 13.11}, "sites": [["La", "6a", 0, 0, 0.25], ["Al", "6b", 0, 0, 0], ["O", "18e", 0.4704, 0, 0.25]], "relaxed_in": "r²SCAN", "starting_structure": "a measured one from the Crystallography Open Database"}, "ground_state": {"method": "r²SCAN", "program": "our DFT code", "energy_above_hull_meV_per_atom": 0, "magnetic_order": "none"}, "run_times": {"this_property": ["Our DFT code, r²SCAN single point with density of states (10 atoms, 6×6×6 k-mesh, 13×13×13 k-mesh for the density of states): 8 s on 16 vCPUs (AMD EPYC)."]}}